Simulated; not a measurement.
{"formula": "Ca", "space_group": "Im-3m", "property": "barrier to an atom's migration", "of": {"atom": "Ca", "mechanism": "interstitial", "path": "the easiest that leads in all three directions"}, "method": {"name": "r²SCAN in a supercell, on paths from nudged elastic bands in the learned potential PET-MAD", "program": "The DFT code, with UPET 0.3.1 and ASE 3.30 for the paths", "known_error": ""}, "notes": ["The barrier is the least energy, above the lowest form of one isolated interstitial, at which the hops that were found join into one network in three directions. The energy to make the interstitial, its binding to other defects, and zero-point motion are left out.", "The supercell has 54 atoms and repeats every 13.3 Å, with the crystal's lattice held. The interstitial is neutral, since the crystal is a metal.", "The potential's own figures, the hops' lengths, the neighbours at the saddle and the size corrections come from structures that the learned potential PET-MAD relaxed and DFT didn't. The potential was trained on r²SCAN.", "Each energy has its own size correction, for the strain between the defect and its periodic copies, which the potential finds in a cell of 216 atoms.", "The search follows a limited number of forms and hops, and can miss a lower path.", "Fixed settings of the search for hops, unless a run says otherwise: BFGS relaxes the defect's forms to 0.015 eV/Å or for 150 steps, whichever comes first. Each hop is first relaxed halfway along, in up to 5 of the roomiest ways past the atoms in between. Only hops that may bear on a barrier, and a few more, get a band, by one of those ways. Another way gets one only if its middle lies below that band's top, so a lower way can be missed. A band starts with 5 to 9 images between its ends, and has springs of 1 eV/Å² and the improved tangent. FIRE moves it to 0.3 eV/Å or for 25 steps, and then, with its top image climbing and looser limits for the others, to 0.04 eV/Å or for 80 steps. A band that passes a resting place is split there. A top image that hasn't settled is then moved on its own, by BFGS. A hop is given up if its ends relax to other places, if over 0.12 eV/Å is left on its top image, or if an atom jumps over 2.2 Å between images. In a larger cell BFGS relaxes each form and saddle to 0.01 eV/Å or for 110 steps, with a saddle kept from moving along its unstable mode, or along its band if none is found. It counts as lost there if its fastest atom's distance to one of its 4 nearest neighbours changes by over 0.3 Å. Any band still running 120 minutes into the search is stopped, and so is any relaxation at 180 minutes.", "Fixed settings of the denser bands in PET-MAD: up to 12 hops that still have no saddle, and may decide the easiest path or the barrier that was asked for, get such bands from two starts, and keep the lower. Those have 7 to 35 images between their ends, whatever number the run has set, and springs of 5 eV/Å². FIRE moves them whole for up to 250 steps, and only then do their top images climb, by BFGS. They are given up 220 minutes into the search, and in this potential the search's other two limits on time are 180 minutes longer than usual.", "Fixed settings of DFT's correction of a hop: it takes up to 10 quasi-Newton steps, which start from the potential's force constants and move no atom over 0.2 Å. They end once the next is predicted to change the energy by under 0.02 eV, or 0.06 after the last that is allowed, and that change is added. A saddle whose first forces reach 0.15 eV/Å (rms) is also tested by a step off it, if any step is left.", "The remaining notes are on the crystal's structure and ground state.", "A real form can lie above another if it is made at high pressure or temperature. DFT can also misrank two forms, as r²SCAN puts rutile above anatase, and hcp Co above bcc."], "caution": "The crystal's structure or ground state is in some doubt; see the notes after the results.", "values": {"barrier_in_all_three_directions_eV": 0.17, "hops_calculated_in_DFT": [{"between": "two like forms of the interstitial", "only_turns_in_place": true, "atoms_move_by_Å": [1.86, 1.79], "saddle_above_the_lowest_form_eV": 0.17}, {"between": "two like forms of the interstitial", "atoms_move_by_Å": [2.57, 1.53, 1.53], "saddle_above_the_lowest_form_eV": 0.17}], "neighbours_of_the_atom_that_moves_farthest": {"at_the_limiting_saddle": "5 Ca at 3.14 to 3.65 Å", "nearest_other_atom_there": "Ca at 4.01 Å"}, "size_correction_in_the_barrier_eV": 0.05, "by_the_learned_potential_alone": {"barrier_in_all_three_directions_eV": 0.17, "energies_along_the_limiting_hop_without_size_correction_eV": [0.0, 0.03, 0.09, 0.13, 0.11, 0.04, 0.0], "limiting_hop_bows_by_Å": 0.3}}, "structure": {"cell": {"a": 4.426}, "sites": [["Ca", "2a", 0, 0, 0]], "relaxed_in": "r²SCAN", "starting_structure": "a measured one from the Crystallography Open Database"}, "ground_state": {"method": "r²SCAN", "program": "dft", "energy_above_hull_meV_per_atom": 16, "magnetic_order": "none"}, "notes_on_the_results": {"notes": ["As the potential relaxes it, without DFT, the interstitial is a pair of Ca atoms 3.12 Å apart, in place of one on a site of Ca.", "For the lowest interstitial, the limiting saddle and the other saddle, DFT's energy is that of a structure which the potential relaxed and DFT didn't, since DFT's forces on it were already small. The path also needs 1 other kind of hop, with a lower saddle, which this calculation left to the potential.", "On the potential's interstitial and saddle, r²SCAN found forces of 0.02 eV/Å (rms), for which the change from relaxing, under 0.02 eV, was only estimated.", "Of 4 candidate hops, the potential has a finished band for 3. The search dropped 1 of the 4 beforehand, for lying over about 5 eV halfway or for sliding to another resting place. With no correction for the cell's size, it has the limiting hop's top at 0.13 eV. The lowest hop that this calculation left to the potential is one in which 2 atoms move together, by 1.59 and 1.53 Å, with its top at 0.00 eV.", "The easiest path, which crosses the crystal along ⟨111⟩, or along a like direction in a separate row, takes 0.00 eV, by a calculation that rests partly on structures which only the potential relaxed.", "In the supercell the potential has 0.00 eV for the saddle that limits its own easiest path, and on the same structures, with no atom moved, a second potential, PET-OMat, has 0.00 eV.", "The remaining notes are on the crystal's structure and ground state.", "Another structure of this formula, a measured one (COD 9011033) in space group Fm-3m, lies 16 meV per atom below the crystal."]}, "run_times": {"this_property": ["The learned potential PET-MAD, relaxations and nudged elastic bands for an interstitial's hops, then single points of the smaller cell in PET-OMat (55 atoms, at least 3 paths, minima and saddles relaxed again with 217 atoms): 3.4 min on 16 vCPUs (AMD EPYC).", "The learned potential PET-MAD, finite-difference Hessian to precondition DFT's steps, 3 runs (55 atoms): 33 to 47 s each on 4 vCPUs (AMD EPYC), summing to 1.9 min.", "r²SCAN single point, 3 runs (55 atoms, 32 k-points): 95 s to 1.7 min each on 16 vCPUs (AMD EPYC), summing to 5.0 min.", "Together these used 2.4 vCPU-hours."]}}